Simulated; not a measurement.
{"formula": "Ti3VN4", "space_group": "Pm-3m", "property": "dilute substitutional solute", "of": {"solute": "Co"}, "method": {"name": "r²SCAN supercell, relaxed in a fixed cell and corrected for its strain", "program": "dft", "known_error": "In pure non-magnetic metals, plain r²SCAN missed 22 measured heats of solution by 0.13 eV on average and up to 0.5, 32 changes of volume by 0.6 Å³ and up to 3.8, with transition metals' the worst, and 18 bindings with a vacancy by 0.07 eV and up to 0.2, and all three heats at saturation were 0.3 to 0.7 eV too high; no compound was checked; no magnet was checked in this functional."}, "notes": ["One atom of Co took the place of one of V or Ti or N in an antiferromagnetic supercell of 96 atoms that repeats every 10.3 Å, and the atoms were relaxed in the fixed cell. Each of four unlike sites was calculated.", "No site between the atoms was calculated. Each relaxation kept its starting symmetry, so a lower form with less would have been missed. Zero-point motion and the entropy of vibrations are left out.", "An element's sites are numbered in the order in which the structure lists them.", "The remaining notes are on the crystal's structure and ground state.", "r²SCAN can give a metal moments that are too large, or that the real one lacks, and can choose the wrong order."], "values": {"replaces": "V", "heat_of_solution_from_its_element_eV": 0.7, "chemical_potential_of_the_replaced_atom_for_that_heat_from_its_element_eV": -1.68, "heat_of_solution_at_saturation_eV": 0.7, "change_of_volume_Å3_per_solute_atom": -0.6, "solute_moment_μB": 2.0}, "structure": {"cell": {"a": 4.22}, "sites": [["Ti", "3c", 0, 0.5, 0.5], ["V", "1a", 0, 0, 0], ["N", "1b", 0.5, 0.5, 0.5], ["N", "3d", 0.5, 0, 0]], "relaxed_in": "r²SCAN", "starting_structure": "an ordered model of a disordered alloy, made by putting other elements into a structure from the Materials Project or the Crystallography Open Database and relaxing it with the learned potential PET-OMat"}, "ground_state": {"method": "r²SCAN", "program": "dft", "energy_above_hull_meV_per_atom": 1, "magnetic_order": "antiferromagnetic"}, "notes_on_the_results": {"notes": ["Its heat of solution on V is 0.70 eV, counted from ferromagnetic fcc Co (space group Fm-3m, lower in r²SCAN than its usual form). That is for the growth of the host that favours the solute most, with a chemical potential, counted from the element at 0 K, of −1.68 eV for V, in equilibrium with N₂ gas at 1000 K and 1 bar and solid TiN from the Materials Project. It would be 1.22 eV on Ti, 4.06 eV on N1 and 4.09 eV on N2, in the growth that favours each. So those differences aren't site preferences. In a growth in which the host is poorest in V, the Co prefers the site of V to that of Ti by 0.52 eV. In a growth in which the host is poorest in Ti, the Co prefers the site of V to that of Ti by 0.52 eV. In a growth in which the host is poorest in N, the Co prefers the site of V to that of Ti by 0.52 eV. None of the compounds of Co that were calculated would form first in that growth, so the heat at saturation is the same. The higher that is, the less dissolves. r²SCAN puts the magnetic metal Co too low in energy beside many of its compounds, so a heat that is counted from it may be some tenths of an eV too high, above all where the solute loses its moment.", "Relaxing moves the nearest atoms: 6 N by 0.04 Å outwards on average. By the cell's stress and the host's bulk modulus, each atom of Co would shrink the crystal by 0.6 Å³, or 7% of a mean atom's volume. The Co has a moment of 2.03 μB. A real solute's may fluctuate or be screened, which this calculation can't show, and its size and heat depend on it. The cell has a net moment of 4.48 μB, along the solute's."]}, "run_times": {"this_property": ["Choice of a supercell: 2 s on 16 vCPUs (AMD EPYC).", "r²SCAN single point, 13 runs (spin-polarised): from 32 s (16 atoms, 1,152 k-points) to 12 min (96 atoms, 192 k-points) on 16 vCPUs (AMD EPYC), summing to 41 min.", "r²SCAN single point, 2 runs (96 atoms, 192 k-points, spin-polarised): 6.3 to 12 min each on 32 vCPUs (AMD EPYC).", "r²SCAN relaxation in a fixed cell, 8 runs (96 atoms, 3×3×3 k-mesh, spin-polarised): from 1.8 min (4 steps) to 6.3 min (6 steps) on 16 vCPUs (AMD EPYC), summing to 30 min.", "Together these used 29 vCPU-hours.", "Its runs, timed or not, include those on the perfect crystal, but not any shared ones behind its elements' energies and its competing phases."]}}